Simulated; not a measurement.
{"material": "amorphous SiO₂/largely crystalline HfO₂ with an oxide layer of Eu", "family": "dipole layers between amorphous silica and largely crystalline hafnia", "design": {"dopant": "Eu", "codopant": null, "share": 50}, "added_cations_1e14_per_cm2": {"Eu": 7.26}, "method": "Learned potentials made this structure. NEP89 quenched the two films, and PET-MAD relaxed them, and then, with every mass set to 25 u, melted the middle of the stack at 5000 K, held it at 3200 K for 4.5 ps, cooled it to 1400 K in 9 ps and then to 100 K, and relaxed it. r²SCAN in VASP at 420 eV (PAW, Γ point, dipole correction) then relaxed it for up to 12 steps, towards 0.12 eV/Å. Atoms tagged 0 stayed where the potentials put them, and those tagged 2 moved as one body. A threshold shift is the vacuum step of a blank, which is the same stack with a layer of HfO₂, less this stack's. The learned potential is poor for open 4f shells, so it melted Y in place of Eu, and only the DFT relaxation tells the two apart. There Eu is trivalent, with its 4f electrons held in the core, so their levels are left out of the gap. Our DFT code has no PAW file of Eu, Gd or Yb with 4f in the core, so VASP calculated these cells. The undoped ones are our DFT code's.", "check_against_measurements": "This method missed its check: for six elements, differences between mean shifts were 0.32 V off, where 0.25 was allowed and predicting no change gives 0.44. That supports a large change's direction, and not its size. The other quantities are unchecked. No measured shift was compared for Eu.", "limits": "There is no silicon channel, gate metal or fixed charge, and the layer was put at the interface by hand. The potentials have no explicit long-range electrostatics. PET-MAD's energies favour large dipoles more than r²SCAN's do, so it probably exaggerates differences between layers. The slab's free faces can set its gap. The melt's height is fixed by an assumed volume for each oxide, which the added thickness mostly repeats.", "note": "This is one small glass. Its step scatters from glass to glass by 0.6 to 1.2 V, depending on the layer, so only the mean of many is a prediction. A state's shares are of its weight inside VASP's PAW spheres, and another division would give other shares.", "zero_of_the_shifts": "The blank only adds HfO₂ to HfO₂, which should shift nothing, yet its vacuum step lies 0.26 ± 0.05 V from that of the stack with no layer, for an unknown cause. So the zero of these shifts is unsure by about that much, and those from the blank were mostly more negative than the measured ones.", "threshold_shift_of_all_cells_V": {"mean": -0.406, "standard_error": 0.071, "cells": 128, "mean_from_the_stack_with_no_layer": -0.141}, "r2SCAN": {"vacuum_step_hafnia_less_silica_eV": -0.992, "slab_gap_eV": 4.286, "highest_filled_state_shares": {"O": 0.92, "Si": 0.0, "Hf": 0.06, "Eu": 0.01}, "lowest_empty_state_shares": {"O": 0.17, "Si": 0.01, "Hf": 0.7, "Eu": 0.12}, "threshold_shift_V": -0.501, "largest_force_left_eV_per_angstrom": 0.204, "dopants": {"Eu": {"effective_coordination_number": 5.3, "oxygen_bond_angstrom": 2.33, "share_of_its_oxygens_on_Si": 0.46, "share_of_its_oxygens_on_Hf": 0.71}}, "Si_O_Si_bridges": 39, "oxygens_on_one_Si": 18, "O_O_bonds": 0}, "HSE06_on_that_structure": {"slab_gap_eV": 5.312}, "structure_from_the_learned_potentials": {"cell_angstrom": [10.5, 10.5, 29.0], "elements": "O Si Si O O Si Si O O Si O O Si O O O O O Si O O O O O O O O O Si O O Si O O O Si Si O O O Si O O O Si O O Si O O Si Si Si O Si O O O O Si O O Si Si Si O Si Si O O O O Hf Hf O Hf Hf O O O Hf Hf O O O O O O O O O O Hf O O O Hf Hf Hf O O O O O O Hf O Hf O O O O O O O O O Hf Hf Hf O O O Hf O O O Hf O O Hf Hf Hf O O Hf O O Hf O O Hf O Hf Eu Eu O O O O Eu O O Eu O Eu Eu Eu O O Eu O O O", "tags": "10001011111010010011000010101010111011110000100001011100011010100010011012111211221212221212222112122111222112121122222121111112121121222211112211111111111111111111", "positions_angstrom": [[10.081, 0.069, 9.839], [2.773, 7.508, 6.01], [5.548, 6.995, 6.814], [3.584, 1.217, 7.755], [2.709, 1.338, 10.386], [3.217, 6.475, 8.521], [2.074, 7.874, 10.832], [3.636, 1.869, 19.338], [4.639, 10.215, 9.788], [4.609, 9.668, 11.32], [7.722, 2.611, 9.159], [2.497, 7.604, 7.61], [2.71, 1.188, 12.041], [8.548, 8.969, 5.852], [0.393, 4.509, 6.589], [1.043, 7.445, 12.014], [6.854, 7.806, 7.326], [10.115, 5.268, 8.952], [3.984, 1.189, 9.351], [3.327, 8.662, 11.544], [9.142, 8.653, 8.423], [6.147, 5.694, 6.053], [2.276, 0.732, 5.623], [8.913, 0.657, 7.389], [2.447, 3.621, 15.289], [10.33, 0.14, 5.245], [1.472, 0.424, 12.708], [8.212, 4.478, 7.296], [8.394, 2.012, 12.999], [4.796, 1.503, 5.473], [7.947, 8.623, 13.66], [2.027, 4.667, 6.543], [2.854, 6.666, 10.074], [9.873, 3.253, 16.365], [5.069, 2.323, 9.796], [0.05, 9.358, 8.843], [6.228, 3.39, 9.383], [2.815, 2.683, 12.714], [8.538, 3.572, 12.494], [0.711, 6.159, 14.466], [6.69, 4.342, 6.753], [7.545, 0.778, 5.129], [4.416, 7.71, 5.858], [2.776, 3.269, 6.133], [8.713, 10.364, 10.665], [5.593, 3.934, 7.896], [2.401, 5.958, 5.575], [9.656, 5.201, 7.404], [9.346, 6.672, 6.793], [5.911, 8.8, 11.863], [8.824, 0.057, 5.857], [3.51, 3.191, 14.092], [1.362, 6.123, 12.941], [1.12, 8.577, 9.76], [1.202, 10.078, 5.95], [2.55, 5.073, 8.031], [4.798, 6.534, 8.175], [0.418, 4.952, 12.287], [2.951, 6.158, 13.161], [6.364, 1.635, 5.886], [6.658, 4.434, 10.539], [6.475, 1.238, 7.468], [7.458, 8.177, 12.173], [3.366, 1.736, 6.24], [7.773, 1.135, 8.452], [0.888, 9.844, 7.541], [9.067, 1.858, 16.847], [8.456, 7.984, 7.118], [6.737, 3.186, 5.641], [7.65, 6.581, 11.895], [7.494, 0.096, 9.636], [1.851, 8.677, 5.357], [4.666, 3.489, 19.776], [4.625, 2.192, 23.445], [6.08, 6.717, 14.336], [8.047, 3.476, 19.736], [1.733, 1.15, 19.223], [2.874, 1.043, 23.869], [9.827, 8.327, 15.602], [4.028, 1.837, 14.923], [2.872, 10.109, 22.342], [6.377, 10.107, 22.34], [9.584, 7.84, 19.199], [4.625, 3.444, 21.863], [2.687, 7.495, 19.582], [6.377, 8.735, 23.81], [9.875, 8.734, 23.822], [8.136, 8.696, 21.859], [6.072, 9.874, 20.253], [2.873, 6.296, 23.871], [3.294, 7.309, 16.247], [4.625, 0.72, 22.054], [9.872, 4.854, 22.346], [8.124, 5.972, 22.051], [6.376, 1.042, 23.868], [9.887, 0.464, 16.481], [9.364, 9.098, 17.528], [4.624, 7.442, 23.442], [0.965, 8.512, 19.711], [1.117, 8.696, 21.859], [8.127, 3.446, 21.862], [0.153, 10.366, 19.598], [8.34, 4.862, 18.239], [9.158, 2.269, 18.467], [1.124, 0.723, 22.053], [2.871, 4.855, 22.349], [4.623, 5.969, 22.056], [10.444, 4.294, 18.155], [6.462, 4.743, 20.205], [6.376, 3.484, 23.816], [6.437, 2.226, 19.516], [8.127, 0.723, 22.05], [7.529, 1.693, 16.317], [9.892, 4.438, 20.147], [1.124, 3.445, 21.866], [2.87, 8.735, 23.81], [6.374, 6.294, 23.869], [8.127, 2.19, 23.444], [6.374, 4.856, 22.345], [4.45, 8.562, 19.811], [4.626, 8.694, 21.859], [5.179, 9.712, 15.042], [2.708, 9.991, 20.17], [5.914, 1.054, 15.173], [4.703, 9.538, 18.129], [5.322, 6.98, 19.013], [1.524, 3.044, 18.288], [8.126, 7.442, 23.441], [7.81, 10.142, 18.072], [9.87, 3.482, 23.82], [7.906, 7.197, 15.111], [3.268, 2.566, 16.938], [1.121, 7.443, 23.443], [3.205, 4.777, 20.148], [9.871, 6.29, 23.871], [9.875, 10.104, 22.344], [9.874, 1.039, 23.871], [1.122, 5.971, 22.055], [6.151, 0.466, 18.579], [1.053, 5.818, 17.433], [2.214, 0.806, 17.327], [1.222, 7.407, 16.017], [2.874, 3.485, 23.821], [1.124, 2.189, 23.448], [3.352, 5.96, 18.215], [10.141, 4.081, 14.304], [7.852, 7.613, 17.068], [1.924, 9.031, 14.905], [1.046, 8.701, 17.631], [9.62, 1.831, 14.044], [0.164, 10.259, 14.315], [4.805, 4.08, 13.848], [4.98, 1.302, 17.02], [3.446, 9.749, 16.445], [4.19, 0.407, 12.303], [6.596, 4.843, 13.048], [9.069, 5.057, 10.802], [7.536, 6.693, 19.073], [8.39, 5.373, 14.571], [4.351, 4.034, 17.775], [4.176, 7.64, 14.13], [8.561, 8.865, 11.202], [8.67, 0.91, 11.865], [6.9, 1.852, 13.587]]}, "structure_after_r2SCAN": {"cell_angstrom": [10.5, 10.5, 29.0], "elements": "O Si Si O O Si Si O O Si O O Si O O O O O Si O O O O O O O O O Si O O Si O O O Si Si O O O Si O O O Si O O Si O O Si Si Si O Si O O O O Si O O Si Si Si O Si Si O O O O Hf Hf O Hf Hf O O O Hf Hf O O O O O O O O O O Hf O O O Hf Hf Hf O O O O O O Hf O Hf O O O O O O O O O Hf Hf Hf O O O Hf O O O Hf O O Hf Hf Hf O O Hf O O Hf O O Hf O Hf Eu Eu O O O O Eu O O Eu O Eu Eu Eu O O Eu O O O", "tags": "10001011111010010011000010101010111011110000100001011100011010100010011012111211221212221212222112122111222112121122222121111112121121222211112211111111111111111111", "positions_angstrom": [[9.983, 0.004, 9.878], [2.773, 7.508, 6.01], [5.548, 6.995, 6.814], [3.584, 1.217, 7.755], [2.592, 1.275, 10.32], [3.217, 6.475, 8.521], [2.006, 7.803, 10.826], [3.348, 1.531, 19.128], [4.497, 10.095, 9.793], [4.504, 9.574, 11.342], [7.695, 2.601, 9.187], [2.497, 7.604, 7.61], [2.514, 1.06, 11.967], [8.548, 8.969, 5.852], [0.393, 4.509, 6.589], [0.888, 7.267, 11.88], [6.854, 7.806, 7.326], [10.115, 5.268, 8.952], [3.904, 1.091, 9.349], [3.24, 8.541, 11.638], [9.142, 8.653, 8.423], [6.147, 5.694, 6.053], [2.276, 0.732, 5.623], [8.913, 0.657, 7.389], [2.116, 3.401, 15.238], [10.33, 0.14, 5.245], [1.285, 0.214, 12.544], [8.212, 4.478, 7.296], [8.171, 1.762, 12.954], [4.796, 1.503, 5.473], [7.94, 8.413, 13.569], [2.027, 4.667, 6.543], [2.849, 6.65, 10.062], [9.613, 2.864, 16.23], [5.026, 2.193, 9.772], [0.05, 9.358, 8.843], [6.13, 3.304, 9.371], [2.532, 2.544, 12.674], [8.438, 3.271, 12.388], [0.574, 5.901, 14.228], [6.69, 4.342, 6.753], [7.545, 0.778, 5.129], [4.416, 7.71, 5.858], [2.776, 3.269, 6.133], [8.57, 10.165, 10.603], [5.593, 3.934, 7.896], [2.401, 5.958, 5.575], [9.656, 5.201, 7.404], [9.346, 6.672, 6.793], [5.826, 8.716, 11.84], [8.824, 0.057, 5.857], [3.224, 3.024, 14.066], [1.194, 5.869, 12.707], [1.149, 8.614, 9.751], [1.202, 10.078, 5.95], [2.55, 5.073, 8.031], [4.798, 6.534, 8.175], [0.253, 4.713, 12.062], [2.781, 5.848, 12.867], [6.364, 1.635, 5.886], [6.468, 4.31, 10.57], [6.475, 1.238, 7.468], [7.344, 7.992, 12.102], [3.366, 1.736, 6.24], [7.773, 1.135, 8.452], [0.888, 9.844, 7.541], [8.827, 1.45, 16.682], [8.456, 7.984, 7.118], [6.737, 3.186, 5.641], [7.477, 6.401, 11.844], [7.409, 0.034, 9.553], [1.851, 8.677, 5.357], [4.467, 3.09, 19.556], [4.414, 1.762, 23.19], [5.975, 6.501, 14.2], [7.811, 3.061, 19.506], [1.447, 0.84, 19.127], [2.662, 0.614, 23.614], [9.64, 7.934, 15.506], [3.704, 1.621, 14.841], [2.66, 9.68, 22.087], [6.166, 9.678, 22.085], [9.488, 7.449, 19.018], [4.413, 3.015, 21.608], [2.532, 7.104, 19.389], [6.165, 8.306, 23.555], [9.663, 8.305, 23.566], [7.924, 8.267, 21.603], [5.866, 9.495, 20.016], [2.661, 5.867, 23.615], [3.071, 6.977, 16.024], [4.413, 0.291, 21.799], [9.661, 4.425, 22.091], [7.913, 5.543, 21.795], [6.164, 0.614, 23.613], [9.642, 0.066, 16.288], [9.213, 8.763, 17.414], [4.413, 7.013, 23.187], [0.845, 8.142, 19.489], [0.905, 8.267, 21.603], [7.915, 3.017, 21.606], [-0.083, 9.966, 19.365], [8.105, 4.438, 18.026], [8.943, 1.847, 18.307], [0.912, 0.294, 21.798], [2.66, 4.426, 22.093], [4.412, 5.54, 21.8], [10.196, 3.944, 17.957], [6.236, 4.322, 19.984], [6.164, 3.055, 23.561], [6.199, 1.82, 19.279], [7.915, 0.294, 21.795], [7.257, 1.263, 16.215], [9.634, 4.086, 19.939], [0.912, 3.016, 21.611], [2.659, 8.306, 23.555], [6.163, 5.865, 23.614], [7.915, 1.761, 23.188], [6.163, 4.427, 22.09], [4.267, 8.188, 19.561], [4.414, 8.266, 21.603], [4.949, 9.508, 14.813], [2.484, 9.62, 19.928], [5.6, 0.833, 15.02], [4.562, 9.125, 17.873], [5.145, 6.607, 18.82], [1.263, 2.724, 18.148], [7.914, 7.013, 23.186], [7.665, 9.76, 17.976], [9.659, 3.053, 23.565], [7.782, 6.908, 15.007], [2.98, 2.203, 16.852], [0.91, 7.014, 23.188], [3.004, 4.373, 19.932], [9.66, 5.861, 23.615], [9.663, 9.675, 22.088], [9.663, 0.61, 23.616], [0.91, 5.542, 21.799], [5.97, 0.066, 18.335], [0.768, 5.462, 17.186], [1.9, 0.488, 17.235], [1.011, 7.07, 15.83], [2.663, 3.056, 23.566], [0.912, 1.76, 23.193], [3.177, 5.58, 17.948], [10.079, 3.76, 14.201], [7.677, 7.281, 16.947], [1.652, 8.68, 14.67], [0.933, 8.362, 17.433], [9.373, 1.505, 14.001], [-0.213, 9.83, 14.012], [4.534, 3.91, 13.911], [4.695, 0.94, 16.863], [3.137, 9.451, 16.273], [4.04, 0.351, 12.256], [6.425, 4.525, 13.017], [8.901, 4.854, 10.708], [7.396, 6.323, 18.986], [8.272, 5.086, 14.496], [4.179, 3.618, 17.578], [3.987, 7.344, 13.938], [8.411, 8.64, 11.049], [8.385, 0.554, 11.911], [6.653, 1.781, 13.524]]}, "run_times": ["melt and quench of 2 cells with the learned potential PET-MAD, 64 runs (164 atoms): 2,331 to 5,099 s each on 4 vCPUs (AMD EPYC, Intel Xeon).", "r²SCAN relaxation in VASP, 128 runs (164 atoms): 930 to 4,250 s each on 16 vCPUs (AMD EPYC, Intel Xeon).", "HSE06 single point in VASP, 4 runs (164 atoms): 1,273 to 1,551 s each on 16 vCPUs (AMD EPYC)."]}